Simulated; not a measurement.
{"formula": "BiIrTe", "space_group": "P2_1/c", "property": "plasma frequency and Fermi velocity", "method": {"name": "r²SCAN+rVV10", "program": "The DFT code and BoltzTraP2 26.3.1", "known_error": "In our tests on 28 metals, its plasma frequencies missed the measured ones by 13% in the median and were mostly too high, most of all in the magnets Fe and FeSn, at 1.7 and 2.6 times the measured."}, "notes": ["BoltzTraP2 interpolated the bands from 200 irreducible k-points. The sums over the Fermi surface are at 300 K, without spin–orbit coupling. The plasma frequency is Drude's, unscreened. All electrons are taken to have one mean free path λ, which isn't calculated. Correlations that make electrons heavier are left out."], "values": {"plasma_frequency_eV": 1.65, "rms_fermi_velocity_1e5_m_per_s": 4.39, "resistivity_times_mean_free_path_1e-16_ohm_m2": 84.7, "lowest_plasma_frequency_eV": 1.42, "highest_plasma_frequency_eV": 1.87, "resistivity_times_mean_free_path_along_best_axis_1e-16_ohm_m2": 67.3, "resistivity_times_mean_free_path_along_worst_axis_1e-16_ohm_m2": 117}, "structure": {"cell": {"a": 6.806, "b": 6.533, "c": 6.808, "beta": 105.6}, "sites": [["Bi", "4e", 0.1378, 0.1383, 0.3628], ["Ir", "4e", 0.259, 0.507, 0.253], ["Te", "4e", 0.3582, 0.6296, 0.641]], "relaxed_in": "r²SCAN+rVV10", "starting_structure": "a calculated one from the Alexandria database"}, "ground_state": {"method": "r²SCAN+rVV10", "program": "dft", "energy_above_hull_meV_per_atom": 18, "magnetic_order": "none"}, "notes_on_the_results": {"notes": ["The plasma frequency is 1.87 eV at 5° from [101], 1.62 along b and 1.42 at 5° from [10−1], with a root mean square of 1.65. On their own k-mesh, these sums have 0.13 states per eV and atom at the Fermi level.", "The resistivity times λ is 67.3 × 10⁻¹⁶ Ω m² at 2° from [101], 83.4 along b and 117 at 2° from [10−1], with a harmonic mean of 84.7.", "The remaining notes are on the crystal's structure and ground state.", "The crystal lies 18 meV per atom above another structure of this formula, one from the Materials Project in space group P2_13.", "Spin–orbit coupling takes the ground state's density of states at the Fermi level from 0.13 to 0.09 per eV per atom."]}, "run_times": {"this_property": ["r²SCAN+rVV10 single point with band energies, 3 runs (12 atoms, 150 k-points): from 23 s (bands at 75 k-points) to 51 s (bands at 320 k-points) on 16 vCPUs (Intel Xeon), summing to 1.8 min.", "BoltzTraP2, band interpolation and Boltzmann transport, 2 runs (12 atoms, 4 bands): 2 s (200 irreducible k-points) and 3 s (75 irreducible k-points) on 4 vCPUs (AMD EPYC).", "Together these used 29 vCPU-minutes."]}}